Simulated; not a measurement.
{"formula": "GeAsSe", "space_group": "C2/m", "property": "Seebeck coefficient against doping and temperature", "of": {"carriers": "electrons"}, "method": {"name": "Boltzmann equation at a constant relaxation time, on HSE06's bands with spin–orbit coupling", "program": "The DFT code and BoltzTraP2 26.3.1", "known_error": "In our tests on 16 doped crystals with gaps under 1 eV in r²SCAN, it missed 66 measured coefficients by 20 μV/K in the median, and nine in ten by under 70. Our tests had bands that were fitted to HSE06's levels at fewer k-points."}, "notes": ["Each mass is that of one parabolic band with as many electrons and the same conductivity or Seebeck coefficient. Those are of the electrons alone, and count the undoped crystal's own among them.", "The values without an axis are for grains of all orientations side by side. In so low a symmetry the axes are the conductivity's principal ones, which are found anew at each doping and temperature.", "While one sign of carrier conducts, the coefficient depends on how the relaxation time changes with energy, and not on its length. The second set of values has scattering in proportion to the density of states, which in doped crystals missed measurements by more, nearly always falling short, and sometimes had the wrong sign.", "The highest power factor is sought among the dopings of 10¹⁷ to 10²¹ per cm³ that give the coefficient the carriers' own sign, and leave the Fermi level within 0.5 eV of the gap.", "Doping only moves the Fermi level in the static crystal's bands, which is crude at 10²¹ per cm³. Phonon drag and polarons are left out, and whether the crystal can be so doped or so heated isn't calculated."], "caution": "Some of these results are doubtful; see the notes after them.", "structure": {"cell": {"a": 11.511, "b": 3.84, "c": 6.773, "beta": 93.78}, "sites": [["Ge", "4i", 0.0514, 0, 0.2916], ["As", "4i", 0.4003, 0, 0.9192], ["Se", "4i", 0.1454, 0, 0.6151]], "relaxed_in": "r²SCAN+rVV10", "starting_structure": "a calculated one from the Alexandria database"}, "values": {"net_doping_per_cm3": [1e+18, 1e+19, 1e+20, 1e+21], "seebeck_coefficient_microvolt_per_K": {"300 K": [-526, -333, -163, -46], "600 K": [-632, -434, -243, -82], "900 K": [-629, -484, -289, -110]}, "seebeck_coefficient_with_scattering_by_density_of_states_microvolt_per_K": {"300 K": [-388, -202, -92, -42], "600 K": [-542, -347, -178, -74], "900 K": [-567, -425, -241, -97]}, "seebeck_coefficient_by_axis_microvolt_per_K": {"best conducting": {"300 K": [-523, -331, -166, -50], "600 K": [-639, -442, -251, -88], "900 K": [-607, -493, -298, -116]}, "second": {"300 K": [-532, -338, -161, -44], "600 K": [-627, -430, -238, -80], "900 K": [-662, -479, -284, -107]}, "third": {"300 K": [-517, -324, -151, -16], "600 K": [-612, -414, -221, -39], "900 K": [-622, -452, -255, -63]}}, "conductivity_over_relaxation_time_1e18_per_ohm_m_s": {"300 K": [0.077, 0.76, 6.9, 59], "600 K": [0.067, 0.67, 6.5, 59], "900 K": [0.068, 0.63, 6.2, 59]}, "conductivity_over_relaxation_time_by_axis_1e18_per_ohm_m_s": {"best conducting": {"300 K": [0.11, 1.1, 10, 98], "600 K": [0.1, 1.0, 9.9, 100], "900 K": [0.11, 1.0, 9.9, 100]}, "second": {"300 K": [0.093, 0.92, 8.6, 68], "600 K": [0.081, 0.81, 7.8, 68], "900 K": [0.078, 0.75, 7.3, 67]}, "third": {"300 K": [0.024, 0.23, 2.0, 11], "600 K": [0.019, 0.18, 1.7, 10], "900 K": [0.016, 0.15, 1.5, 9.6]}}, "undoped_seebeck_coefficient_microvolt_per_K": {"600 K": -110, "900 K": -112}, "undoped_seebeck_coefficient_with_scattering_by_density_of_states_microvolt_per_K": {"600 K": -58, "900 K": -57}, "undoped_seebeck_coefficient_by_axis_microvolt_per_K": {"best conducting": {"600 K": 188, "900 K": 86}, "second": {"600 K": -782, "900 K": -568}, "third": {"600 K": -504, "900 K": -335}}, "undoped_conductivity_over_relaxation_time_1e18_per_ohm_m_s": {"600 K": 0.00042, "900 K": 0.024}, "undoped_conductivity_over_relaxation_time_by_axis_1e18_per_ohm_m_s": {"best conducting": {"600 K": 0.00084, "900 K": 0.048}, "second": {"600 K": 0.00032, "900 K": 0.019}, "third": {"600 K": 8.7e-05, "900 K": 0.0046}}, "undoped_carriers_of_each_sign_per_cm3": {"600 K": 3400000000000000.0, "900 K": 2.1e+17}, "fermi_level_above_the_conduction_band_bottom_eV": {"300 K": [-0.08, -0.02, 0.06, 0.24], "600 K": [-0.23, -0.11, 0.02, 0.24], "900 K": [-0.41, -0.23, -0.04, 0.23]}, "conductivity_mass_in_electron_masses": {"300 K": [0.36, 0.37, 0.41, 0.48], "600 K": [0.42, 0.42, 0.43, 0.47], "900 K": [0.45, 0.45, 0.45, 0.48]}, "seebeck_mass_in_electron_masses": {"300 K": [1.3, 1.3, 1.5, 1.5], "600 K": [1.5, 1.5, 1.5, 1.4], "900 K": [1.4, 1.4, 1.4, 1.3]}, "highest_power_factor_over_relaxation_time_1e10_W_per_m_K2_s": {"300 K": 19, "600 K": 48, "900 K": 78}, "doping_at_that_power_factor_per_cm3": {"300 K": 2e+20, "600 K": 4e+20, "900 K": 5e+20}, "seebeck_coefficient_at_that_power_factor_microvolt_per_K": {"300 K": -131, "600 K": -145, "900 K": -155}, "gap_of_these_bands_eV": 1.06}, "ground_state": {"method": "r²SCAN+rVV10", "program": "dft", "energy_above_hull_meV_per_atom": 59, "magnetic_order": "none"}, "notes_on_the_results": {"notes": ["HSE06's levels were calculated at every k-point. A rough fit to them, from r²SCAN's bands, served only to choose the first of those k-points.", "The bands have a gap of 1.06 eV, against a gap of 0.67 eV in r²SCAN with spin–orbit coupling.", "Within 0.3 eV of their bottom, the conduction bands have minima at a point near k = (0.54, 0, 0.22) (2 valleys) and at the zone-boundary point k = (0.5, 0.5, −0.5) (2 valleys, 0.03 eV higher). Here k is in the reciprocal axes of the conventional cell. Valleys with a barrier of under 15 meV between them count as one. Where two bands cross, the interpolation can make the crossing look like a valley.", "The sums count the calculated bands' states within 1.2 eV of the band edges, with BoltzTraP2's limit on the Fermi function's argument (fd._FD_XMAX) set to 60. For the second set, our script finds the mean squared velocity at each energy in bins of 0.005 meV, on up to eight randomly shifted k-meshes.", "BoltzTraP2 interpolated the bands from 556 k-points that symmetry leaves distinct, and misses further points near the edges by about 1 meV. As a check, the sums were repeated with those further points in the interpolation, with other random shifts. That changes the given tables of Seebeck coefficients and conductivities by 1% or less, with a coefficient's size taken as at least 86 μV/K and at most 500.", "The undoped crystal's own electrons and holes change the coefficient by 10 μV/K or more up to 10¹⁸ per cm³ at 900 K, and the second set's often at heavier doping and lower temperature too. Those values hang on the gap, and on giving electrons and holes the same relaxation time.", "The undoped values hang on the gap, and the coefficient above all on the assumption that electrons and holes have the same relaxation time. At 600 K they hold only for a perfect crystal, since a real one's defects can outnumber so few carriers. At 300 K so few carriers cross the gap that they aren't given.", "The remaining notes are on the crystal's structure and ground state.", "The crystal lies 59 meV per atom above another structure of this formula, a measured one (COD 1524563) in space group Pnna.", "At its size, the gap in r²SCAN+rVV10 is typically 20 to 40% too narrow, by our tests, and can be under half the real one."]}, "run_times": {"this_property": ["r²SCAN single point, 2 runs (6 atoms): 5 s (60 k-points) and 12 s (288 k-points) on 4 vCPUs (AMD EPYC).", "r²SCAN single point with band energies (6 atoms, 162 k-points, bands at 235 k-points): 8 s on 16 vCPUs (AMD EPYC).", "r²SCAN single point with band energies, 2 runs (6 atoms, 162 k-points): 8 s (bands at 15 k-points) and 12 s (bands at 50 k-points) on 4 vCPUs (AMD EPYC).", "r²SCAN+SOC single point with band energies, 8 runs (6 atoms, 144 k-points): from 6 s (bands at 4 k-points) to 23 s (bands at 129 k-points) on 16 vCPUs (AMD EPYC), summing to 2.2 min.", "Gaussian-process model of a hybrid's correction to the bands, 4 runs: 1 s each on 4 vCPUs (Intel Xeon), summing to 4 s.", "HSE06+SOC single point with band energies, 8 runs (6 atoms, 30 k-points, light settings): from 73 s (bands at 17 k-points) to 17 min (bands at 190 k-points) on 16 vCPUs, summing to 46 min.", "BoltzTraP2, band interpolation and Boltzmann transport, 2 runs (6 atoms, 6 bands): 16 s (596 irreducible k-points) and 18 s (556 irreducible k-points) on 4 vCPUs (AMD EPYC).", "BoltzTraP2, band interpolation and search for valleys (6 atoms, 6 bands, 556 irreducible k-points): 9 s on 4 vCPUs (AMD EPYC).", "Together these used 13 vCPU-hours."]}}